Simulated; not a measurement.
{"material": "amorphous La₁O₁.₂₉N₀.₁₄ on InGaAs₂", "family": "amorphous insulators on silicon, germanium and other cubic channels", "design": {"channel": "InGaAs2", "host": "La", "guest": null, "share": 0.3, "nitrogen": 0.1}, "what": "one periodic stack of amorphous La₁O₁.₂₉N₀.₁₄ and InGaAs₂(001), with two interfaces", "formula": "Ga24In24La52As40N8O78", "method": "A stack is periodic, with two abrupt interfaces on InGaAs₂(001), and has no native oxide, interlayer, hydrogen or fixed charge. Both of the channel's faces end in Ga and In. The insulator has just enough extra anions to take the electrons of the faces' cut bonds. The channel is an unstrained, ordered cell of eight atoms, and not a random alloy. The insulator was melted and quenched between the faces by the learned potential PET-MAD, with every mass set to 25 u, under restraints that keep the channel whole, its back bonds free of anions, the anions apart and the film unpolarised. Then r²SCAN relaxed it for up to about eight steps at one k-point, with the channel's inner planes held, and lined up the two sides by the potentials at their atoms. The insulator's edges are medians over 6 cells of the glass alone, which PET-MAD quenched and r²SCAN relaxed. They are from PBE0 with 1/ε∞ of exact exchange, in one snapshot of PET-MAD's zero-point and 300 K vibrations. The channel's edges are HSE06's at r²SCAN's lattice, with the valence edge raised as spin–orbit coupling raises r²SCAN's. The code is our DFT code, but for the channel's lattice and spin–orbit shift and the glass's ε∞, which are VASP's.", "check_against_measurements": {"summary": "This method failed its check, against internal photoemission from one group on 12 channels and photoemission from seven groups on silicon. Between channels, a change in the insulator's conduction edge over the channel's valence edge was 0.68 eV off (root mean square), where 0.5 was allowed and predicting no change gives 0.70. A change of insulator was 0.69 eV off for electrons, against 0.64, and 0.87 for holes, against 0.92. Without silica, both were about twice as far off as predicting no change. Against internal photoemission, the conduction edges of insulators other than silica lay 0.5 eV too low on silicon, on average, and 0.5 eV too high on germanium. Barriers for holes were 0.7 eV too high on average, and Al₂O₃'s and HfO₂'s on silicon 0.9 to 2.3 eV too high. Nine of the alloy channels weren't compared, SiGe among them. The channel's gap, which the barrier for electrons subtracts, is unchecked, as are the density, the permittivity and the bonds.", "properties": {}}, "caveats": ["The potential feels no long-range field, and it sets where the ions near the interface end up, and so the interface's dipole. Melting eight pairs again in r²SCAN moved their mean barriers by up to 0.7 eV, and the standard errors leave that out.", "A stack has a gap if r²SCAN gives it over 0.3 eV at its one k-point. The others are averaged in, and the mean is unsound if they are the majority.", "By our own rule, a cell is partly crystallised if its cations' strongest Bragg peak is over half a perfect crystal's. Glassy ones have 0.15 to 0.4 of it, and some lie between.", "The hybrid's gaps of these glasses can miss those of real films by about 2 eV either way. Silica's is 9.9 eV against a measured 8.9 (Afanas'ev and Stesmans, 2000)."], "this_stack": {"electron_barrier_ev": 2.483, "hole_barrier_ev": 0.915, "r2scan_gap_at_one_k_point_ev": 1.266}, "mean_of_all_stacks": {"electron_barrier_ev": 2.419, "hole_barrier_ev": 0.979, "percent_with_a_gap": 90.0}, "partly_crystallised": false, "strongest_bragg_peak_of_the_cations": 0.292, "mean_atom_of_the_channel_faces": {"bonds_to_insulator_anions": 1.938, "bonds_to_insulator_cations": 0.062, "bonds_along_the_face": 0.0, "share_with_under_four_bonds": 0.062}, "largest_force_left_ev_angstrom": 0.455, "quench_ps": 13.8, "structure_from_learned_potential": {"lattice_angstrom": [[11.782, 0.0, 0.0], [0.0, 11.782, 0.0], [0.0, 0.0, 34.898]], "sites_fractional": [["Ga", 0.9985, 0.9759, 0.4193], ["In", 0.2961, 0.3074, 0.4232], ["Ga", 0.0246, 0.5191, 0.4269], ["In", 0.2443, 0.7282, 0.4192], ["Ga", 0.5359, 0.0142, 0.4196], ["In", 0.7496, 0.2477, 0.4179], ["Ga", 0.4973, 0.4931, 0.4313], ["In", 0.7689, 0.7807, 0.4212], ["As", 0.123, 0.382, 0.3823], ["As", 0.3895, 0.132, 0.3835], ["As", 0.1228, 0.8687, 0.3772], ["As", 0.3947, 0.6176, 0.3815], ["As", 0.6136, 0.3804, 0.3808], ["As", 0.9005, 0.1285, 0.3815], ["As", 0.6186, 0.8739, 0.3771], ["As", 0.8853, 0.6239, 0.3842], ["Ga", 0.009, 0.2558, 0.3374], ["In", 0.2563, 0.0066, 0.3381], ["Ga", 0.998, 0.7467, 0.3377], ["In", 0.2532, 0.504, 0.3371], ["Ga", 0.5027, 0.2525, 0.338], ["In", 0.7556, 0.0064, 0.3373], ["Ga", 0.4988, 0.7476, 0.337], ["In", 0.7513, 0.5022, 0.3388], ["As", 0.1151, 0.125, 0.2954], ["As", 0.385, 0.375, 0.2954], ["As", 0.1151, 0.625, 0.2954], ["As", 0.385, 0.875, 0.2954], ["As", 0.6151, 0.125, 0.2954], ["As", 0.885, 0.375, 0.2954], ["As", 0.6151, 0.625, 0.2954], ["As", 0.885, 0.875, 0.2954], ["Ga", 0.0, 0.0, 0.2532], ["In", 0.25, 0.25, 0.2532], ["Ga", 0.0, 0.5, 0.2532], ["In", 0.25, 0.75, 0.2532], ["Ga", 0.5, 0.0, 0.2532], ["In", 0.75, 0.25, 0.2532], ["Ga", 0.5, 0.5, 0.2532], ["In", 0.75, 0.75, 0.2532], ["As", 0.1151, 0.375, 0.211], ["As", 0.385, 0.125, 0.211], ["As", 0.1151, 0.875, 0.211], ["As", 0.385, 0.625, 0.211], ["As", 0.6151, 0.375, 0.211], ["As", 0.885, 0.125, 0.211], ["As", 0.6151, 0.875, 0.211], ["As", 0.885, 0.625, 0.211], ["Ga", 0.0, 0.25, 0.1688], ["In", 0.25, 0.0, 0.1688], ["Ga", 0.0, 0.75, 0.1688], ["In", 0.25, 0.5, 0.1688], ["Ga", 0.5, 0.25, 0.1688], ["In", 0.75, 0.0, 0.1688], ["Ga", 0.5, 0.75, 0.1688], ["In", 0.75, 0.5, 0.1688], ["As", 0.1151, 0.125, 0.1266], ["As", 0.385, 0.375, 0.1266], ["As", 0.1151, 0.625, 0.1266], ["As", 0.385, 0.875, 0.1266], ["As", 0.6151, 0.125, 0.1266], ["As", 0.885, 0.375, 0.1266], ["As", 0.6151, 0.625, 0.1266], ["As", 0.885, 0.875, 0.1266], ["Ga", 0.998, 0.9994, 0.0859], ["In", 0.2548, 0.2499, 0.0826], ["Ga", 0.002, 0.5009, 0.0841], ["In", 0.2532, 0.753, 0.0832], ["Ga", 0.496, 0.9999, 0.0837], ["In", 0.7509, 0.2506, 0.0846], ["Ga", 0.5021, 0.5022, 0.0832], ["In", 0.7541, 0.745, 0.0824], ["As", 0.1226, 0.3845, 0.0407], ["As", 0.3899, 0.1234, 0.0385], ["As", 0.1158, 0.8873, 0.043], ["As", 0.4065, 0.6428, 0.039], ["As", 0.6187, 0.3734, 0.0391], ["As", 0.898, 0.1304, 0.041], ["As", 0.6194, 0.8793, 0.0394], ["As", 0.8876, 0.6159, 0.038], ["Ga", 0.0226, 0.2477, 0.9962], ["In", 0.2177, 0.0419, 0.9995], ["Ga", 0.011, 0.7558, 0.0015], ["In", 0.2372, 0.5449, 0.0048], ["Ga", 0.5095, 0.2447, 0.9944], ["In", 0.7164, 0.0542, 0.0082], ["Ga", 0.5361, 0.7574, 0.9891], ["In", 0.7979, 0.4383, 0.9992], ["La", 0.3427, 0.2228, 0.6775], ["La", 0.0571, 0.082, 0.5601], ["O", 0.861, 0.3559, 0.8474], ["La", 0.8553, 0.9622, 0.919], ["La", 0.0001, 0.2303, 0.6752], ["O", 0.1213, 0.6635, 0.9795], ["O", 0.8157, 0.453, 0.5496], ["O", 0.3165, 0.5388, 0.9491], ["O", 0.1892, 0.8713, 0.7267], ["La", 0.1599, 0.0645, 0.7511], ["O", 0.7498, 0.4704, 0.942], ["O", 0.1231, 0.6951, 0.5443], ["O", 0.4961, 0.3479, 0.6554], ["O", 0.4506, 0.8169, 0.9499], ["O", 0.4747, 0.9818, 0.4674], ["La", 0.9732, 0.7533, 0.5879], ["La", 0.5927, 0.7702, 0.7754], ["O", 0.8067, 0.1082, 0.7947], ["La", 0.0154, 0.7002, 0.7512], ["La", 0.3188, 0.7247, 0.7348], ["La", 0.8016, 0.9465, 0.5078], ["O", 0.6944, 0.5694, 0.6799], ["O", 0.1412, 0.7403, 0.6254], ["O", 0.9732, 0.9066, 0.5406], ["O", 0.9214, 0.812, 0.9625], ["O", 0.6334, 0.8629, 0.833], ["O", 0.8762, 0.6049, 0.8685], ["O", 0.0854, 0.3171, 0.7986], ["O", 0.8038, 0.776, 0.7409], ["La", 0.0325, 0.5026, 0.5376], ["La", 0.7883, 0.0142, 0.6218], ["O", 0.3181, 0.5889, 0.6419], ["O", 0.1493, 0.3587, 0.6825], ["La", 0.9674, 0.0844, 0.8351], ["La", 0.0253, 0.4849, 0.838], ["O", 0.5725, 0.5492, 0.6082], ["N", 0.6796, 0.3818, 0.7749], ["La", 0.5542, 0.2309, 0.4802], ["La", 0.8859, 0.2941, 0.7725], ["O", 0.7076, 0.9362, 0.5648], ["La", 0.5577, 0.7774, 0.8919], ["O", 0.6525, 0.8787, 0.6475], ["O", 0.3992, 0.7139, 0.7927], ["O", 0.6263, 0.1526, 0.9703], ["La", 0.2088, 0.4119, 0.7473], ["O", 0.343, 0.4179, 0.8021], ["O", 0.7344, 0.305, 0.4751], ["N", 0.4436, 0.3105, 0.9513], ["La", 0.1448, 0.843, 0.835], ["N", 0.4221, 0.3781, 0.4583], ["O", 0.9881, 0.5432, 0.6023], ["La", 0.7764, 0.528, 0.7401], ["O", 0.2127, 0.2273, 0.4689], ["O", 0.5728, 0.6023, 0.4576], ["O", 0.4212, 0.8172, 0.5622], ["O", 0.9016, 0.8803, 0.4454], ["La", 0.6897, 0.4724, 0.8394], ["O", 0.9829, 0.8944, 0.7833], ["O", 0.6947, 0.8023, 0.4745], ["La", 0.2737, 0.0247, 0.47], ["O", 0.7078, 0.3116, 0.6145], ["La", 0.5134, 0.186, 0.9026], ["O", 0.238, 0.4827, 0.5532], ["La", 0.2522, 0.3512, 0.9347], ["La", 0.4852, 0.5448, 0.6726], ["La", 0.6028, 0.7622, 0.5903], ["O", 0.0722, 0.2869, 0.5337], ["O", 0.298, 0.1953, 0.8942], ["O", 0.0769, 0.0274, 0.4614], ["La", 0.0126, 0.2364, 0.472], ["O", 0.3964, 0.4449, 0.7231], ["La", 0.5424, 0.4893, 0.9356], ["N", 0.1414, 0.182, 0.9686], ["O", 0.9468, 0.5201, 0.7752], ["N", 0.8564, 0.3435, 0.7058], ["O", 0.98, 0.1344, 0.737], ["O", 0.6991, 0.0898, 0.8846], ["O", 0.9277, 0.1536, 0.6054], ["O", 0.9122, 0.6676, 0.5134], ["La", 0.1329, 0.9158, 0.6591], ["O", 0.6508, 0.1076, 0.4368], ["O", 0.7396, 0.0807, 0.6836], ["La", 0.1168, 0.5556, 0.6586], ["La", 0.2671, 0.751, 0.9404], ["La", 0.3663, 0.0287, 0.5863], ["La", 0.6311, 0.0613, 0.8206], ["La", 0.791, 0.7506, 0.675], ["O", 0.5154, 0.1805, 0.7135], ["O", 0.2789, 0.7552, 0.8756], ["O", 0.6189, 0.3427, 0.8899], ["O", 0.1831, 0.9901, 0.6015], ["O", 0.9552, 0.6459, 0.6885], ["O", 0.4741, 0.1865, 0.8273], ["La", 0.5455, 0.9789, 0.6948], ["La", 0.8288, 0.6524, 0.9337], ["O", 0.2041, 0.4226, 0.8713], ["O", 0.6305, 0.6761, 0.9564], ["O", 0.9827, 0.4352, 0.4688], ["O", 0.9309, 0.8926, 0.6437], ["O", 0.5936, 0.2414, 0.5422], ["La", 0.8359, 0.9842, 0.7436], ["La", 0.7905, 0.2627, 0.5512], ["O", 0.3585, 0.2331, 0.5897], ["O", 0.6355, 0.9624, 0.7573], ["O", 0.6095, 0.6751, 0.5328], ["O", 0.2157, 0.9382, 0.9498], ["La", 0.8132, 0.2771, 0.9082], ["La", 0.6767, 0.2704, 0.6837], ["La", 0.5011, 0.7735, 0.4895], ["O", 0.1182, 0.6614, 0.8114], ["O", 0.4952, 0.7719, 0.7122], ["La", 0.0625, 0.7847, 0.4905], ["O", 0.2852, 0.2183, 0.7486], ["O", 0.892, 0.1284, 0.5141], ["O", 0.1655, 0.0576, 0.8247], ["La", 0.7415, 0.5796, 0.5006], ["O", 0.2735, 0.8182, 0.4702], ["O", 0.7901, 0.696, 0.6074], ["La", 0.5186, 0.3611, 0.592], ["La", 0.1457, 0.0712, 0.9104], ["La", 0.2845, 0.6669, 0.581], ["O", 0.4013, 0.0414, 0.6525], ["La", 0.2641, 0.2539, 0.8312], ["La", 0.2699, 0.3036, 0.5324], ["La", 0.8366, 0.7699, 0.8358], ["O", 0.1721, 0.5982, 0.7233], ["O", 0.1595, 0.1019, 0.6838], ["O", 0.9092, 0.3257, 0.9712], ["O", 0.7559, 0.7982, 0.897], ["La", 0.7883, 0.503, 0.6186], ["La", 0.4883, 0.312, 0.7678], ["N", 0.9775, 0.9007, 0.8677], ["N", 0.9515, 0.1292, 0.8998], ["La", 0.3425, 0.5822, 0.8427], ["N", 0.5236, 0.5897, 0.8756], ["O", 0.1144, 0.6339, 0.446], ["O", 0.2584, 0.0842, 0.5312], ["O", 0.7134, 0.6328, 0.8003]]}, "structure_after_r2scan": {"lattice_angstrom": [[11.782, 0.0, 0.0], [0.0, 11.782, 0.0], [0.0, 0.0, 34.898]], "sites_fractional": [["Ga", 0.9947, 0.9659, 0.4208], ["In", 0.2982, 0.2987, 0.4233], ["Ga", 0.025, 0.5079, 0.4266], ["In", 0.2407, 0.7215, 0.4189], ["Ga", 0.5405, 0.0072, 0.4211], ["In", 0.7469, 0.245, 0.4178], ["Ga", 0.5016, 0.4805, 0.4312], ["In", 0.764, 0.7682, 0.4222], ["As", 0.1264, 0.3766, 0.3815], ["As", 0.3938, 0.1265, 0.3832], ["As", 0.1204, 0.8649, 0.377], ["As", 0.3967, 0.6156, 0.3821], ["As", 0.6123, 0.3742, 0.3789], ["As", 0.9009, 0.1256, 0.3823], ["As", 0.6208, 0.8695, 0.377], ["As", 0.8862, 0.6185, 0.3843], ["Ga", 0.0087, 0.2541, 0.338], ["In", 0.255, 0.0048, 0.3388], ["Ga", 0.9959, 0.7441, 0.3379], ["In", 0.2541, 0.5047, 0.3377], ["Ga", 0.5006, 0.249, 0.3373], ["In", 0.755, 0.0053, 0.3381], ["Ga", 0.4975, 0.7467, 0.3374], ["In", 0.7503, 0.5008, 0.3389], ["As", 0.1151, 0.125, 0.2954], ["As", 0.385, 0.375, 0.2954], ["As", 0.1151, 0.625, 0.2954], ["As", 0.385, 0.875, 0.2954], ["As", 0.6151, 0.125, 0.2954], ["As", 0.885, 0.375, 0.2954], ["As", 0.6151, 0.625, 0.2954], ["As", 0.885, 0.875, 0.2954], ["Ga", 0.0, 0.0, 0.2532], ["In", 0.25, 0.25, 0.2532], ["Ga", 0.0, 0.5, 0.2532], ["In", 0.25, 0.75, 0.2532], ["Ga", 0.5, 0.0, 0.2532], ["In", 0.75, 0.25, 0.2532], ["Ga", 0.5, 0.5, 0.2532], ["In", 0.75, 0.75, 0.2532], ["As", 0.1151, 0.375, 0.211], ["As", 0.385, 0.125, 0.211], ["As", 0.1151, 0.875, 0.211], ["As", 0.385, 0.625, 0.211], ["As", 0.6151, 0.375, 0.211], ["As", 0.885, 0.125, 0.211], ["As", 0.6151, 0.875, 0.211], ["As", 0.885, 0.625, 0.211], ["Ga", 0.0, 0.25, 0.1688], ["In", 0.25, 0.0, 0.1688], ["Ga", 0.0, 0.75, 0.1688], ["In", 0.25, 0.5, 0.1688], ["Ga", 0.5, 0.25, 0.1688], ["In", 0.75, 0.0, 0.1688], ["Ga", 0.5, 0.75, 0.1688], ["In", 0.75, 0.5, 0.1688], ["As", 0.1151, 0.125, 0.1266], ["As", 0.385, 0.375, 0.1266], ["As", 0.1151, 0.625, 0.1266], ["As", 0.385, 0.875, 0.1266], ["As", 0.6151, 0.125, 0.1266], ["As", 0.885, 0.375, 0.1266], ["As", 0.6151, 0.625, 0.1266], ["As", 0.885, 0.875, 0.1266], ["Ga", 0.9978, 0.9985, 0.0862], ["In", 0.2551, 0.2487, 0.0825], ["Ga", 0.0016, 0.4998, 0.0842], ["In", 0.2513, 0.7537, 0.0832], ["Ga", 0.4967, 0.998, 0.0835], ["In", 0.7491, 0.2508, 0.0849], ["Ga", 0.5022, 0.5006, 0.0836], ["In", 0.7524, 0.7454, 0.0819], ["As", 0.118, 0.3792, 0.0417], ["As", 0.3862, 0.1173, 0.0391], ["As", 0.1088, 0.8809, 0.0435], ["As", 0.4003, 0.6371, 0.0409], ["As", 0.6102, 0.3675, 0.0407], ["As", 0.8927, 0.1266, 0.0428], ["As", 0.6135, 0.8734, 0.039], ["As", 0.8822, 0.6102, 0.0394], ["Ga", 0.0163, 0.2395, 0.9975], ["In", 0.2121, 0.0328, 0.0004], ["Ga", 0.0018, 0.7486, 0.0018], ["In", 0.2323, 0.5382, 0.0058], ["Ga", 0.504, 0.237, 0.9946], ["In", 0.714, 0.0474, 0.0087], ["Ga", 0.5219, 0.7455, 0.9904], ["In", 0.79, 0.4303, 0.0018], ["La", 0.3344, 0.2091, 0.6807], ["La", 0.0559, 0.0633, 0.5569], ["O", 0.8473, 0.329, 0.8495], ["La", 0.8399, 0.9493, 0.9159], ["La", 0.9935, 0.2149, 0.6722], ["O", 0.1165, 0.6577, 0.9823], ["O", 0.8261, 0.4389, 0.5519], ["O", 0.3056, 0.5288, 0.9508], ["O", 0.1731, 0.8463, 0.7218], ["La", 0.138, 0.043, 0.7507], ["O", 0.7368, 0.4574, 0.9457], ["O", 0.1241, 0.6769, 0.5455], ["O", 0.4886, 0.3293, 0.6535], ["O", 0.4356, 0.8034, 0.9517], ["O", 0.4738, 0.9737, 0.4675], ["La", 0.9637, 0.7341, 0.5877], ["La", 0.5748, 0.7551, 0.7769], ["O", 0.7977, 0.0925, 0.7951], ["La", 0.01, 0.7007, 0.7504], ["La", 0.3114, 0.708, 0.7249], ["La", 0.7956, 0.9379, 0.507], ["O", 0.6817, 0.5529, 0.6796], ["O", 0.128, 0.7254, 0.6253], ["O", 0.9681, 0.8889, 0.5403], ["O", 0.9101, 0.7999, 0.9631], ["O", 0.5908, 0.8563, 0.8341], ["O", 0.8567, 0.5752, 0.8715], ["O", 0.0636, 0.282, 0.8032], ["O", 0.8094, 0.7622, 0.7428], ["La", 0.0341, 0.4864, 0.5396], ["La", 0.7792, 0.9962, 0.6204], ["O", 0.3065, 0.6106, 0.6589], ["O", 0.1416, 0.343, 0.6823], ["La", 0.954, 0.1019, 0.8377], ["La", 0.0067, 0.4606, 0.8389], ["O", 0.5103, 0.5481, 0.6083], ["N", 0.6687, 0.3676, 0.7718], ["La", 0.5583, 0.2238, 0.4821], ["La", 0.8719, 0.28, 0.7679], ["O", 0.7064, 0.9144, 0.5639], ["La", 0.542, 0.7641, 0.8914], ["O", 0.6447, 0.8622, 0.645], ["O", 0.3836, 0.6861, 0.7868], ["O", 0.6269, 0.1523, 0.9725], ["La", 0.1915, 0.3892, 0.7483], ["O", 0.3269, 0.4035, 0.8014], ["O", 0.7255, 0.3192, 0.4722], ["N", 0.4326, 0.3003, 0.9529], ["La", 0.1251, 0.8416, 0.8355], ["N", 0.4225, 0.3701, 0.4594], ["O", 0.9945, 0.5195, 0.6056], ["La", 0.7716, 0.5192, 0.7399], ["O", 0.2113, 0.2166, 0.4673], ["O", 0.5835, 0.5897, 0.4547], ["O", 0.4185, 0.7942, 0.5626], ["O", 0.899, 0.8668, 0.4456], ["La", 0.6794, 0.4526, 0.838], ["O", 0.9981, 0.9002, 0.7773], ["O", 0.6856, 0.7998, 0.4737], ["La", 0.2728, 0.0118, 0.4686], ["O", 0.7075, 0.3038, 0.6168], ["La", 0.5018, 0.1753, 0.9015], ["O", 0.2406, 0.4659, 0.5585], ["La", 0.24, 0.3394, 0.9346], ["La", 0.476, 0.5214, 0.6737], ["La", 0.5987, 0.735, 0.5898], ["O", 0.0693, 0.2742, 0.5334], ["O", 0.2865, 0.1822, 0.8961], ["O", 0.0726, 0.0165, 0.4629], ["La", 0.011, 0.2248, 0.4713], ["O", 0.3756, 0.4004, 0.7198], ["La", 0.5305, 0.4771, 0.9353], ["N", 0.1361, 0.1738, 0.9712], ["O", 0.9356, 0.4825, 0.7758], ["N", 0.8484, 0.3353, 0.6997], ["O", 0.9648, 0.124, 0.7334], ["O", 0.6826, 0.0776, 0.8858], ["O", 0.9249, 0.1364, 0.6038], ["O", 0.9135, 0.6464, 0.5127], ["La", 0.1216, 0.9034, 0.6569], ["O", 0.6554, 0.1013, 0.4387], ["O", 0.7292, 0.0638, 0.6831], ["La", 0.1094, 0.544, 0.6624], ["La", 0.2542, 0.7385, 0.9387], ["La", 0.3637, 0.0125, 0.5852], ["La", 0.6188, 0.0458, 0.8196], ["La", 0.7769, 0.7376, 0.6757], ["O", 0.5035, 0.1631, 0.7157], ["O", 0.267, 0.7432, 0.8739], ["O", 0.6076, 0.333, 0.8913], ["O", 0.1797, 0.9793, 0.6001], ["O", 0.9381, 0.6219, 0.6881], ["O", 0.4654, 0.1758, 0.8299], ["La", 0.5395, 0.963, 0.6937], ["La", 0.8105, 0.6404, 0.9351], ["O", 0.1868, 0.408, 0.872], ["O", 0.6176, 0.6621, 0.9597], ["O", 0.9795, 0.4237, 0.4677], ["O", 0.9182, 0.8743, 0.6437], ["O", 0.6083, 0.2327, 0.5426], ["La", 0.826, 0.9723, 0.7436], ["La", 0.8011, 0.2504, 0.5557], ["O", 0.3709, 0.2172, 0.5817], ["O", 0.6278, 0.9458, 0.7578], ["O", 0.6129, 0.6482, 0.5314], ["O", 0.2037, 0.9254, 0.9518], ["La", 0.7974, 0.2653, 0.9121], ["La", 0.6665, 0.2552, 0.6842], ["La", 0.5025, 0.7529, 0.4904], ["O", 0.0504, 0.6672, 0.8169], ["O", 0.498, 0.7651, 0.7134], ["La", 0.0603, 0.767, 0.4918], ["O", 0.2695, 0.1957, 0.7536], ["O", 0.8854, 0.1191, 0.5124], ["O", 0.15, 0.0501, 0.8324], ["La", 0.7479, 0.5476, 0.4996], ["O", 0.2705, 0.8078, 0.47], ["O", 0.7852, 0.6667, 0.6107], ["La", 0.5197, 0.3506, 0.591], ["La", 0.1325, 0.0592, 0.912], ["La", 0.2841, 0.6486, 0.5856], ["O", 0.3983, 0.0298, 0.651], ["La", 0.2512, 0.2354, 0.8318], ["La", 0.2685, 0.2909, 0.5314], ["La", 0.8375, 0.7375, 0.8365], ["O", 0.1579, 0.5804, 0.7292], ["O", 0.1508, 0.0852, 0.6847], ["O", 0.9032, 0.3207, 0.9741], ["O", 0.7418, 0.7793, 0.8953], ["La", 0.8115, 0.4783, 0.6283], ["La", 0.4746, 0.2931, 0.7682], ["N", 0.9582, 0.8945, 0.8665], ["N", 0.9401, 0.1236, 0.904], ["La", 0.3339, 0.5702, 0.8402], ["N", 0.5096, 0.5767, 0.8747], ["O", 0.1157, 0.6218, 0.4451], ["O", 0.2535, 0.0691, 0.5296], ["O", 0.706, 0.6186, 0.8009]]}, "definitions": "The barrier for holes is the channel's valence edge less the insulator's, and that for electrons is the insulator's conduction edge less the channel's. By our own rule, the glass's valence edge passes over one filled level for every 20 anions, which in oxides usually puts it 0.2 to 0.7 eV under the highest, and with nitrogen can put it further. Its conduction edge passes over up to as many empty levels that are spread over fewer than ten atoms.", "run_times": ["r²SCAN and HSE06 on the channel's crystal in our DFT code (8 atoms): 279 s on 16 vCPUs (AMD EPYC).", "melt, quench and vibrations of the glass with PET-MAD, 6 runs (90 atoms): 1,530 to 3,086 s each on 4 vCPUs (AMD EPYC).", "r²SCAN relaxation of the glass in our DFT code, 6 runs (90 atoms): 169 to 448 s each on 16 vCPUs (AMD EPYC, Intel Xeon).", "levels of the glass in our DFT code, once with HSE06 and twice with dielectric-dependent PBE0, 6 runs (90 atoms): 265 to 980 s each on 16 vCPUs (AMD EPYC, Intel Xeon).", "melt and quench of the insulator on the channel with PET-MAD, 10 runs (226 atoms): 776 to 1,636 s each on 16 vCPUs (AMD EPYC).", "r²SCAN relaxation of the stack in our DFT code, 10 runs (226 atoms): 443 to 920 s each on 16 vCPUs (AMD EPYC, Intel Xeon)."]}